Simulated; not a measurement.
{"formula": "ZnCo2S4", "space_group": "Fd-3m", "property": "infrared spectrum", "method": {"name": "r²SCAN, from the harmonic vibrations at Γ and the Born charges", "program": "dft", "known_error": "In our tests of r²SCAN on 200 measured infrared and Raman lines of 41 crystals, half of the frequencies were within 1.6% and nine in ten within 7%, soft ones worst, but no intensity was compared with a measurement."}, "notes": ["By symmetry, the optical modes are A1g + Eg + 3T2g, seen in Raman spectra alone; 4T1u, seen in infrared spectra alone; and 2A2u + 2Eu + T1g + 2T2u, seen in neither.", "Only a few kinds of bond are examined in naming a mode's motion, so it may also stretch others.", "The lines are at their harmonic, transverse frequencies. Stability away from Γ wasn't calculated. Intensities are areas, averaged over directions and for a mole of the formula as it's written. A relative one has the largest as 100, and is null where symmetry forbids the line. Only the main shares of the kinetic energy are given."], "structure": {"origin_choice": 2, "cell": {"a": 9.582}, "sites": [["Zn", "8a", 0.125, 0.125, 0.125], ["Co", "16d", 0.5, 0.5, 0.5], ["S", "32e", 0.2647, 0.2647, 0.2647]], "relaxed_in": "r²SCAN", "starting_structure": "a calculated one from the Materials Project"}, "values": {"infrared_active_lines": 4, "strongest_line_cm-1": 391, "its_intensity_km_per_mol": 123, "total_intensity_km_per_mol": 302, "highest_polar_longitudinal_frequency_cm-1": 393, "lines": [{"frequency_cm-1": 132, "symmetry": "T2g", "relative_intensity": null, "raman_active": true, "kinetic_energy": "Zn 87%"}, {"frequency_cm-1": 149, "symmetry": "T1u", "relative_intensity": 62, "raman_active": false, "kinetic_energy": "Zn 63%, Co 21%, S 16%"}, {"frequency_cm-1": 167, "symmetry": "T2u", "relative_intensity": null, "raman_active": false, "kinetic_energy": "Co 58%, S 42%"}, {"frequency_cm-1": 266, "symmetry": "T1g", "relative_intensity": null, "raman_active": false, "kinetic_energy": "S 100%"}, {"frequency_cm-1": 267, "symmetry": "T1u", "relative_intensity": 47, "raman_active": false, "kinetic_energy": "Co 68%, S 19%"}, {"frequency_cm-1": 271, "symmetry": "Eu", "relative_intensity": null, "raman_active": false, "kinetic_energy": "Co 82%, S 18%"}, {"frequency_cm-1": 288, "symmetry": "Eg", "relative_intensity": null, "raman_active": true, "kinetic_energy": "S 100%"}, {"frequency_cm-1": 326, "symmetry": "A2u", "relative_intensity": null, "raman_active": false, "kinetic_energy": "Co 94%", "motion": "stretches Co–S"}, {"frequency_cm-1": 328, "symmetry": "T2g", "relative_intensity": null, "raman_active": true, "kinetic_energy": "S 91%"}, {"frequency_cm-1": 343, "symmetry": "Eu", "relative_intensity": null, "raman_active": false, "kinetic_energy": "S 82%, Co 18%", "motion": "stretches Co–S"}, {"frequency_cm-1": 350, "symmetry": "T2u", "relative_intensity": null, "raman_active": false, "kinetic_energy": "S 58%, Co 42%", "motion": "stretches Co–S"}, {"frequency_cm-1": 376, "symmetry": "T2g", "relative_intensity": null, "raman_active": true, "kinetic_energy": "S 95%", "motion": "stretches Zn–S and Co–S"}, {"frequency_cm-1": 379, "symmetry": "T1u", "relative_intensity": 38, "raman_active": false, "kinetic_energy": "S 64%, Co 36%", "motion": "stretches Co–S"}, {"frequency_cm-1": 390, "symmetry": "A2u", "relative_intensity": null, "raman_active": false, "kinetic_energy": "S 94%", "motion": "stretches Zn–S"}, {"frequency_cm-1": 391, "symmetry": "T1u", "relative_intensity": 100, "raman_active": false, "kinetic_energy": "S 60%, Co 37%", "motion": "stretches Co–S"}, {"frequency_cm-1": 419, "symmetry": "A1g", "relative_intensity": null, "raman_active": true, "kinetic_energy": "S 100%", "motion": "stretches Zn–S and Co–S"}]}, "ground_state": {"method": "r²SCAN", "program": "dft", "energy_above_hull_meV_per_atom": 5, "magnetic_order": "none"}, "notes_on_the_results": {"notes": ["The Born charges, as means over directions and each element's atoms, are 1.66 for Zn, 0.33 for Co and −0.58 for S. A line's dipole needn't follow from the mean Born charges, since their principal values run from −0.13 to 1.27 for Co. A flat surface's strongest phonon polariton, at which the permittivity is −1, lies at 393 cm⁻¹.", "The remaining notes are on the crystal's structure and ground state.", "At its size, the gap in r²SCAN is typically 20 to 40% too narrow, by our tests, and can be under half the real one."]}, "run_times": {"this_property": ["r²SCAN DFPT Γ-point phonons, permittivity and Born charges with their ground state (14 atoms, 5×5×5 k-mesh, further k-points of its own for the field's response): 58 s on 16 vCPUs (Intel Xeon)."]}}